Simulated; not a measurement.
{"formula": "C10H5FO3", "space_group": "P-1", "property": "electric field gradients and quadrupole couplings", "method": {"name": "r²SCAN+rVV10", "program": "dft", "known_error": "In our tests on 74 crystals, 83 quadrupole couplings of various elements lay typically 10% from the measured ones, and within 25% four times in five, though small ones can be far off."}, "notes": ["The gradients are for atoms at rest. Vzz is the tensor's principal value of largest size. A coupling is the size of eQVzz/h, for the isotope's tabulated quadrupole moment Q (Stone, IAEA, INDC(NDS)-0833, 2021). A site's number counts its element's sites in the structure's order.", "Our tests had no ²H. Where water or a CH₃, NH₃ or NH₄ group turns, a measured coupling is an average, and can be far smaller.", "The remaining notes are on the crystal's structure and ground state.", "In a crystal of molecules, the gap in r²SCAN+rVV10 was typically 35 to 45% narrower than by G₀W₀ in our tests."], "values": {"sites": {"C1": {"Vzz_1e21_V_per_m2": 1.53, "asymmetry": 0.53}, "C2": {"Vzz_1e21_V_per_m2": 3.67, "asymmetry": 0.32}, "C3": {"Vzz_1e21_V_per_m2": 1.91, "asymmetry": 0.44}, "C4": {"Vzz_1e21_V_per_m2": 5.01, "asymmetry": 0.2}, "C5": {"Vzz_1e21_V_per_m2": -4.59, "asymmetry": 0.66}, "C6": {"Vzz_1e21_V_per_m2": -3.78, "asymmetry": 0.32}, "C7": {"Vzz_1e21_V_per_m2": 3.5, "asymmetry": 0.32}, "C8": {"Vzz_1e21_V_per_m2": 2.76, "asymmetry": 0.54}, "C9": {"Vzz_1e21_V_per_m2": 2.34, "asymmetry": 0.31}, "C10": {"Vzz_1e21_V_per_m2": -3.67, "asymmetry": 0.38}, "H1": {"Vzz_1e21_V_per_m2": 2.4, "asymmetry": 0.05, "isotope": "2H", "quadrupole_coupling_size_MHz": 0.166, "highest_NQR_line_MHz": 0.127}, "H2": {"Vzz_1e21_V_per_m2": 2.66, "asymmetry": 0.07, "isotope": "2H", "quadrupole_coupling_size_MHz": 0.184, "highest_NQR_line_MHz": 0.141}, "H3": {"Vzz_1e21_V_per_m2": 2.66, "asymmetry": 0.09, "isotope": "2H", "quadrupole_coupling_size_MHz": 0.184, "highest_NQR_line_MHz": 0.142}, "H4": {"Vzz_1e21_V_per_m2": 2.83, "asymmetry": 0.03, "isotope": "2H", "quadrupole_coupling_size_MHz": 0.196, "highest_NQR_line_MHz": 0.148}, "H5": {"Vzz_1e21_V_per_m2": 2.85, "asymmetry": 0.06, "isotope": "2H", "quadrupole_coupling_size_MHz": 0.197, "highest_NQR_line_MHz": 0.151}, "O1": {"Vzz_1e21_V_per_m2": -18.8, "asymmetry": 0.43, "Vzz_axis": "at 90° to its shortest bond (to C)", "isotope": "17O", "quadrupole_coupling_size_MHz": 11.6, "highest_NQR_line_MHz": 3.38}, "O2": {"Vzz_1e21_V_per_m2": 15.1, "asymmetry": 0.04, "Vzz_axis": "at 26° to its shortest bond (to C)", "isotope": "17O", "quadrupole_coupling_size_MHz": 9.33, "highest_NQR_line_MHz": 2.8}, "O3": {"Vzz_1e21_V_per_m2": -14.2, "asymmetry": 0.16, "Vzz_axis": "at 88° to its shortest bond (to C)", "isotope": "17O", "quadrupole_coupling_size_MHz": 8.8, "highest_NQR_line_MHz": 2.63}, "F": {"Vzz_1e21_V_per_m2": 27.1, "asymmetry": 0.2}}}, "structure": {"cell": {"a": 5.577, "b": 8.312, "c": 8.821, "alpha": 112.1, "beta": 99.33, "gamma": 96.11}, "sites": [["C", "2i", 0.0277, 0.214, 0.475], ["C", "2i", 0.0414, 0.911, 0.6966], ["C", "2i", 0.0855, 0.5386, 0.3075], ["C", "2i", 0.0969, 0.9479, 0.2235], ["C", "2i", 0.1264, 0.4662, 0.8002], ["C", "2i", 0.1318, 0.666, 0.4702], ["C", "2i", 0.2392, 0.2251, 0.5919], ["C", "2i", 0.2493, 0.9071, 0.7989], ["C", "2i", 0.2896, 0.3502, 0.7548], ["C", "2i", 0.4068, 0.7816, 0.7405], ["H", "2i", 0.009, 0.865, 0.0903], ["H", "2i", 0.2095, 0.4462, 0.2687], ["H", "2i", 0.306, 1.0027, 0.928], ["H", "2i", 0.3637, 0.134, 0.554], ["H", "2i", 0.4528, 0.3588, 0.8447], ["O", "2i", 0.286, 0.9207, 0.2911], ["O", "2i", 0.3408, 0.6669, 0.5749], ["O", "2i", 0.4052, 0.2306, 0.1758], ["F", "2i", 0.1798, 0.5918, 0.9573]], "relaxed_in": "r²SCAN+rVV10", "starting_structure": "a measured one from the Crystallography Open Database"}, "ground_state": {"method": "r²SCAN+rVV10", "program": "dft", "energy_above_hull_meV_per_atom": 298, "magnetic_order": "none"}, "notes_on_the_results": {"notes": ["By Löwdin's projections, O1's p orbital along the axis of Vzz holds 1.85 electrons, and the two across it 1.42 each on average; O2's p orbital along the axis of Vzz holds 1.27 electrons, and the two across it 1.69 each on average; O3's p orbital along the axis of Vzz holds 1.80 electrons, and the two across it 1.48 each on average. These counts move charge from anions to cations, so they compare only between sites with like neighbours, and to about 0.03 electron. In our tests such counts followed large changes of a gradient, but not always those of about 10%.", "The remaining notes are on the crystal's structure and ground state.", "Its volume ends 8% smaller than in the measured structure from which it began. The calculation leaves out thermal and zero-point expansion."]}, "run_times": {"this_property": ["r²SCAN+rVV10 single point with electric field gradients (38 atoms, 112 k-points): 17 s on 16 vCPUs (AMD EPYC).", "r²SCAN+rVV10 single point (38 atoms, 112 k-points): 24 s on 16 vCPUs (AMD EPYC).", "Together these used 11 vCPU-minutes."]}}